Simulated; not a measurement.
{"formula": "Rb3ThNp3Se8", "space_group": "C2/m", "property": "Bader charges", "method": {"name": "r²SCAN+rVV10, with Bader's analysis of the density", "program": "our DFT code", "known_error": "In our tests on over 100 crystals, our DFT code's and VASP's mean charges of an element differed by 0.01 e in the median, and by about 0.3 e at most, in perchlorates, where our DFT code's match a calculation with all the electrons."}, "notes": ["A Bader charge is not an oxidation state: in a salt it's usually smaller, and in an alloy it also counts how the atoms share the space.", "Our own script averages the atoms' charges, and gives any maximum of the density on a bond between two like atoms of a non-metal or metalloid to those atoms.", "The values leave out spin–orbit coupling.", "The remaining notes are on the crystal's structure and ground state.", "A partly filled 5f shell has several states in r²SCAN, and a calculation can end in one that is up to 0.1 eV per atom above the lowest, with another gap and another ranking of the magnetic orders.", "The ground state's moments on neptunium are the spins alone, without the orbital moments that spin–orbit coupling brings. The real moments on neptunium, and their order, may be quite different, or they may vanish.", "r²SCAN puts the filled 5f levels of neptunium too high and the empty ones too low, so the real gap may be much wider than r²SCAN's.", "The ground state's two gaps alone don't show whether spin–orbit coupling has inverted the bands.", "With spin–orbit coupling a gap in r²SCAN+rVV10 is usually too narrow, unless the bands are inverted, so it needn't be nearer the real one than the gap without.", "r²SCAN+rVV10 can choose the wrong magnetic order, or give one to a crystal that really has none."], "caution": "The crystal's structure or ground state is in some doubt; see the notes after the results.", "structure": {"cell": {"a": 14.778, "b": 8.546, "c": 8.229, "beta": 90.28}, "sites": [["Rb", "2a", 0, 0, 0], ["Rb", "4e", 0.25, 0.25, 0], ["Th", "2c", 0, 0, 0.5], ["Np", "2d", 0, 0.5, 0.5], ["Np", "4f", 0.25, 0.25, 0.5], ["Se", "4i", 0.1654, 0, 0.7005], ["Se", "4i", 0.3315, 0, 0.3061], ["Se", "8j", 0.0823, 0.2455, 0.3048]], "relaxed_in": "r²SCAN+rVV10", "starting_structure": "a calculated one from the Alexandria database"}, "values": {"mean_charges_e": {"Rb": 0.81, "Th": 2.22, "Np": 1.8, "Se": -1.25}, "mean_basin_volumes_Å3": {"Rb": 29.9, "Th": 22.0, "Np": 22.3, "Se": 39.7}}, "ground_state": {"method": "r²SCAN+rVV10", "program": "our DFT code", "energy_above_hull_meV_per_atom": 51, "magnetic_order": "ferromagnetic", "kind_of_order_is_decided_in_this_method": false}, "notes_on_the_results": {"notes": ["The basins leave out 4% of the cell, where the density is under 0.001 electrons per bohr³.", "The remaining notes are on the crystal's structure and ground state.", "The magnetic order is undecided, since the runs disagree on how the lowest states rank.", "The magnetic order is in doubt, since the runs that ranked the orders may have filled the orbitals differently."]}, "run_times": {"this_property": ["Our DFT code, r²SCAN+rVV10 single point with Bader charges (15 atoms, 84 k-points, spin-polarised): 14 min on 16 vCPUs (Intel Xeon)."]}}